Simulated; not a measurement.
{"formula": "La5Si3N9", "space_group": "Cmce", "property": "surface energy and band edges", "of": {"face": "(1 1 1)", "termination": "N, with N (out of SiN) at 0.59 Å, Si at 0.68 Å, half a plane of N at 0.94 Å, Si (out of SiN) at 1.29 Å, LaN at 1.55 Å, N at 1.67 Å, N at 1.76 Å and La at 1.94 Å beneath it as cut"}, "method": {"name": "r²SCAN on a slab, with HSE06 for the band edges that are marked so", "program": "dft", "known_error": "In our tests on ten faces, ionisation energies were on average 0.4 eV off in HSE06 and 0.8 in r²SCAN, and up to 1.1 and 1.7 too low (MgO), and seven faces' affinities 0.3 and 0.4 eV off on average, and up to 0.9 and 1.2; the surface energy is untested."}, "notes": ["The band edges are the crystal's own, and leave out the face's states in the gap.", "The cut isn't flat, but goes round some atoms.", "The cut breaks 22.9 La–N (2.41 to 3.10 Å) and 1.4 Si–N (1.73 Å) bonds per nm², besides 2.9 La–N (3.37 Å) contacts, for the two new faces together.", "The slab is bare and stoichiometric. A learned potential (PET-OMat) chose its cut and starting positions, from which r²SCAN relaxed it, with its middle held. A reconstruction may have been missed.", "The remaining notes are on the crystal's structure and ground state.", "The gap in r²SCAN is typically 20 to 30% too narrow, by our tests."], "caution": "Some of these results are doubtful; see the notes after them.", "values": {"surface_energy_J_per_m2": 1.52, "ionisation_energy_eV": 4.01, "electron_affinity_eV": 1.72, "ionisation_energy_hse06_eV": 4.4, "electron_affinity_hse06_eV": 1.47, "gap_at_face_eV": 1.25, "filled_surface_states_above_valence_top_eV": 0.47, "empty_surface_states_below_conduction_bottom_eV": 0.57, "tensile_surface_stress_averaged_over_directions_N_per_m": 0.0, "outer_atoms_move_out_from_slab_middle_A": {"N": 0.14}}, "structure": {"cell": {"a": 10.677, "b": 11.435, "c": 16.032}, "sites": [["La", "8d", 0.2068, 0, 0], ["La", "8f", 0, 0.0038, 0.3863], ["La", "8f", 0, 0.0179, 0.8378], ["La", "16g", 0.2106, 0.2436, 0.6305], ["Si", "8e", 0.25, 0.0357, 0.25], ["Si", "8f", 0, 0.2223, 0.2737], ["Si", "8f", 0, 0.2381, 0.4824], ["N", "8f", 0, 0.1365, 0.0444], ["N", "8f", 0, 0.1626, 0.7056], ["N", "8f", 0, 0.2299, 0.8757], ["N", "16g", 0.1246, 0.1304, 0.2575], ["N", "16g", 0.1312, 0.1471, 0.4996], ["N", "16g", 0.2382, 0.0354, 0.8453]], "relaxed_in": "r²SCAN", "starting_structure": "a calculated one from the Materials Project", "slab": {"atoms": 204, "thickness_A": 21.1, "surface_cell": {"a": 7.82, "b": 17.84, "gamma": 88.3}}}, "ground_state": {"method": "r²SCAN", "program": "dft", "energy_above_hull_meV_per_atom": 0, "magnetic_order": "none"}, "notes_on_the_results": {"notes": ["Relaxing moves La atoms by up to 1.2 Å, so the values are of a face that has rearranged, and may no longer end as it was cut.", "The surface energy isn't converged with thickness: a thinner slab gives 1.66 J/m².", "The gap at the face isn't converged with thickness: a thinner slab's is at most 0.67 eV.", "The surface stress isn't converged with thickness: a thinner slab gives 0.4 N/m."]}, "run_times": {"this_property": ["The learned potential PET-OMat, first guess at the structure, which DFT may not use (68 atoms): 12 s on 4 vCPUs (Intel Xeon).", "The learned potential PET-OMat, screening and relaxations of candidate slabs, 5 runs: from 10 s (at most 128 atoms) to 12 min (at most 200 atoms, 6 faces) on 16 vCPUs, summing to 23 min.", "r²SCAN relaxation in a fixed cell, 8 runs (cell with vacuum): from 43 s (68 atoms, 9 k-points, 7 steps) to 3.3 min (204 atoms, 3 k-points, 7 steps) on 16 vCPUs, summing to 16 min.", "r²SCAN single point, 20 runs: from 11 s (68 atoms, 4 k-points, cell with vacuum) to 7.2 min (136 atoms, 49 k-points, cell with vacuum) on 16 vCPUs (AMD EPYC), summing to 34 min.", "r²SCAN single point with band energies, 6 runs: from 11 s (68 atoms, 8 k-points, bands at 1 k-point) to 7.1 min (204 atoms, 6 k-points, bands at 17 k-points, cell with vacuum) on 16 vCPUs (AMD EPYC), summing to 21 min.", "HSE06 single point with band energies (68 atoms, 8 k-points, bands at 2 k-points): 89 s on 32 vCPUs (Intel Xeon).", "HSE06 single point, 4 runs (cell with vacuum): from 61 s (68 atoms, 4 k-points) to 7.3 min (136 atoms, 3 k-points) on 16 vCPUs (AMD EPYC), summing to 14 min.", "Together these used 29 vCPU-hours.", "These runs were for 6 cuts of its faces together."]}}